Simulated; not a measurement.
{"formula": "MgCoNi14", "space_group": "Amm2", "property": "orbital make-up of the electronic states", "method": {"name": "r²SCAN, with Löwdin's projections of the states", "program": "our DFT code", "known_error": "In our tests on 61 crystals, our DFT code and VASP agreed within 0.05 eV on a centre and 1 point on a share nine times in ten, but another choice of orbitals often changes a share by 10 to 60% of itself, and typically moves a centre by 0.1 eV, or by 0.3 for an early metal's d and 0.7 for a metal's p."}, "notes": ["Our DFT code projects the states on free atoms' orbitals, made orthogonal by Löwdin's method, and our own script averages over energy, so counts and shares are approximate.", "A shell's centre is the mean energy of the middle 80% of its filled states, over all its element's atoms, and its marks are the means around their 10% and 90% points. Its count includes its share of the bonds, so a formally empty shell has one too.", "Energies are from the Fermi level, and states are counted down to −12 eV. A shell may have gaps between its marks, so its centre is a mean and needn't be a level. Weight in a distant band can pull a mark far out, and the centre too.", "Densities of states are of both spins, and are converged to about 5%, except beside narrow peaks and in dips. Those at the Fermi level are averaged over about 0.1 eV, so beside a steep edge they take in its tail.", "The rest of the states lies in shells that aren't named, such as most elements' outer s, or in no orbital, as between the atoms. Most metals' empty p shells aren't projected on, so their neighbours' counts and shares take in part of that weight.", "The remaining notes are on the crystal's structure and ground state.", "r²SCAN puts the magnetic metals Cr, Fe and Co too low in energy beside many of their compounds, so one that has been made can seem unstable, most of all where that element is among its competing phases.", "r²SCAN can give a metal moments that are too large, or that the real one lacks, and can choose the wrong order."], "structure": {"cell": {"a": 8.126, "b": 4.966, "c": 8.582}, "sites": [["Mg", "2a", 0, 0, 0], ["Co", "2a", 0, 0, 0.4999], ["Ni", "2b", 0.5, 0, 0.3316], ["Ni", "2b", 0.5, 0, 0.8304], ["Ni", "4c", 0.2461, 0, 0.6637], ["Ni", "4c", 0.255, 0, 0.1657], ["Ni", "4d", 0, 0.2495, 0.2506], ["Ni", "4e", 0.5, 0.2487, 0.5827], ["Ni", "8f", 0.2537, 0.2465, 0.4136]], "relaxed_in": "r²SCAN", "starting_structure": "a calculated one from the Alexandria database"}, "values": {"filled_shells": {"Co 3d": {"electrons_per_atom": 7.8, "centre_eV": -2.72, "lower_mark_eV": -4.6, "upper_mark_eV": -0.7}, "Ni 3d": {"electrons_per_atom": 8.8, "centre_eV": -2.28, "lower_mark_eV": -4.2, "upper_mark_eV": -0.7}}, "states_at_the_fermi_level_per_eV_per_atom": 1.1, "mean_states_per_eV_per_atom_in_ranges_from_the_fermi_level": {"−1.5 to 0 eV": 1.77, "−0.3 to 0 eV": 1.09, "0 to 0.3 eV": 1.09, "0 to 1.5 eV": 0.67}, "shares_at_the_fermi_level_percent": {"Ni 3d": 84, "Co 3d": 6, "the rest": 9}, "states_at_the_fermi_level_per_eV_per_atom_of_its_element": {"Co 3d": 1.13, "Ni 3d": 1.07}}, "ground_state": {"method": "r²SCAN", "program": "our DFT code", "energy_above_hull_meV_per_atom": 68, "magnetic_order": "ferromagnetic"}, "notes_on_the_results": {"notes": ["Within 1.5 eV of the Fermi level the density of states, per eV and atom and averaged over about 0.1 eV, is highest (3.11) at −1.10 eV. Within 1.5 eV of the Fermi level it is lowest (0.29) at +1.40 eV."]}, "run_times": {"this_property": ["Our DFT code, r²SCAN single point with density of states (16 atoms, 320 k-points, 1,800-point k-mesh for the density of states, spin-polarised): 5.7 min on 16 vCPUs (Intel Xeon)."]}}